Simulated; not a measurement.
{"material": "amorphous Al₈₈Ti₁₂ oxide", "nominal_atomic_percent": {"Al": 34.38, "O": 60.94, "Ti": 4.69}, "how_its_cells_were_made": "The learned potential PET-MAD-S 1.6 cooled 6 melts of about 99 atoms (starting temperature 3000 to 3300 K) at 66 to 73 K/ps, with its pressure corrected to DFT's, to 45% of their starting temperature, and then to 300 K in a few ps. VASP, in r²SCAN+rVV10 without spin, then relaxed each glass's atoms and volume at 0 K. Springs kept the hot anions from pairing. So fast a quench leaves more disorder than a real glass has, and the composition may really crystallise or unmix.", "cells": 6, "density": {"method": "The volume that VASP's r²SCAN+rVV10 gave after the learned potential's quench.", "known_error": "It was 4% from the measured density (root mean square) in 45 oxide glasses and dense films.", "g_per_cm3": 3.3}, "thermal_conductivity": {"method": "Calculated by the harmonic theory of Allen and Feldman, in r²SCAN+rVV10 without spin, by our plane-wave PAW DFT code. That relaxed each cell's atoms again at its volume, to 0.003 eV/Å, and found its force constants by perturbation theory, at 500 eV and Γ. They were interpolated to 4×4×4 wavevectors, with the long-ranged forces of the Born charges. A mode's diffusivity sums its couplings to the others by the heat flux, and we gave that sum's delta function a Gaussian's standard deviation of 1.5 to 1.6 meV, which is four spacings of the lower half of the modes. The modes have Bose–Einstein statistics, and the structure is frozen at every temperature. Anharmonicity, the long free paths of sound waves, any electrons' heat and a film's interfaces are left out.", "known_error": "It usually reads low, and it failed its check on films. For about 55 bulk oxide glasses at room temperature, it gave a median 0.8 of the measured value, and 0.65 to 1.1 for eight in ten. About a quarter of those were measured as diffusivities, which we multiplied by our own heat capacities. For 19 oxide and nitride films the median was 0.8 too, but that range was 0.5 to 1.6, and it predicted the changes between one laboratory's films no better than assuming none. In–Zn and In–Ga–Zn oxides read 0.45 to 0.75, and no oxide of Hf or Zr could be checked. Other temperatures are nearly unchecked, and the cold values can be much lower still, as Si₃N₄'s was at 100 K.", "numerical_tests": "In tests on three to fourteen oxide cells each, other k-points, a higher cutoff or HSE06 moved the value at 300 K by under 2%. Twice the atoms moved Al₂O₃'s by 2%, and SiO₂'s by −1 ± 8%. VASP's force constants, with our own sum, agreed within 3% in two cells.", "cautions": ["Some of these results are doubtful; see the notes after them."], "at_300_k_w_per_m_k": 1.52, "its_standard_error_over_the_cells": 0.03, "by_cell_at_300_k_w_per_m_k": {"1": 1.58, "2": 1.53, "3": 1.46, "4": 1.48, "5": 1.63, "6": 1.45}, "thermal_diffusivity_at_300_k_mm2_per_s": 0.605, "by_temperature_w_per_m_k": {"100 K": 0.567, "150 K": 0.911, "200 K": 1.18, "250 K": 1.38, "300 K": 1.52, "400 K": 1.71, "500 K": 1.82, "600 K": 1.89}, "notes_on_the_results": {"cautions": ["In cells 1, 4 and 5, halving or doubling the Gaussian changes the value at 100 K by 12 to 15%."]}}, "minimum_thermal_conductivity": {"method": "Cahill and Pohl's formula, for comparison, with the speeds of sound from Voigt's averages of VASP's r²SCAN+rVV10 elastic constants. For those a learned potential proposed how the ions follow a strain.", "known_error": "For about 75 oxides and nitrides, the value at 300 K was a median 1.0 times the measured one, and 0.7 to 1.6 for eight in ten. Such cells' Young's moduli average about a fifth under the measured ones, so the speeds are probably a tenth low.", "longitudinal_and_transverse_speeds_km_per_s": [8.05, 4.45], "at_300_k_w_per_m_k": 1.4, "at_high_temperature_w_per_m_k": 1.9}, "thermodynamics": {"method": "Our harmonic sums over the same r²SCAN+rVV10 modes of our DFT code, at constant volume.", "known_error": "They weren't checked against measurements. They leave out anharmonicity, expansion, the glass transition and the configurational entropy.", "heat_capacity_j_per_g_k": {"100 K": 0.216, "150 K": 0.388, "200 K": 0.54, "250 K": 0.665, "300 K": 0.763, "400 K": 0.899, "500 K": 0.98, "600 K": 1.03}, "vibrational_entropy_at_300_k_j_per_k_and_mole_of_atoms": 13.3, "zero_point_energy_mev_per_atom": 89.4}, "vibrations": {"method": "Our sums over the same harmonic r²SCAN+rVV10 modes and Allen–Feldman diffusivities of our DFT code, with the cells pooled. A participation ratio is 1 where all atoms share a mode's energy equally.", "known_error": "They weren't checked against measurements. In four cells of various glasses, VASP's wavenumbers agreed within about 5 cm⁻¹ (root mean square). So small a cell describes the lowest band poorly, and overstates a localised mode's participation ratio.", "columns": ["per cent of the modes", "their mean diffusivity in mm²/s", "per cent of the conductivity at 300 K", "their mean participation ratio at Γ", "per cent of the infrared intensity at Γ, by the Born charges of every cell"], "by_wavenumber_per_cm": {"0 to 100": [2.1, 1.498, 7.8, 0.29, 0.3], "100 to 200": [10.6, 0.79, 20.3, 0.46, 2.3], "200 to 300": [15.0, 0.682, 23.0, 0.5, 5.3], "300 to 400": [14.9, 0.623, 18.7, 0.5, 11.0], "400 to 500": [12.8, 0.565, 12.7, 0.48, 13.0], "500 to 600": [12.1, 0.471, 8.4, 0.44, 16.2], "600 to 700": [11.1, 0.326, 4.4, 0.38, 20.9], "700 to 800": [9.7, 0.276, 2.6, 0.3, 17.9], "800 to 900": [7.5, 0.275, 1.5, 0.24, 8.9], "900 to 1000": [3.9, 0.258, 0.6, 0.14, 3.9], "1000 to 1100": [0.4, 0.139, 0.0, 0.04, 0.4]}}, "dielectric_response": {"method": "Perturbation theory in r²SCAN+rVV10 by our DFT code, on a shifted 2×2×2 mesh, with the ions' part from the harmonic modes at Γ. One soft mode can dominate that part in a cell, so these are medians over every cell.", "known_error": "These weren't themselves checked against measurements. In 356 oxide cells both constants were a median 2% above those of a method in VASP, whose static constant erred by about 25% against measured oxides. That one was 1.6 to 1.8 times too high for five of nine films with much La or Zr, and only 0.4 to 0.6 of the four highest measured constants, those of Nb₂O₅, SrTa₂O₆, LaLuO₃ and a bismuth borate.", "electronic_dielectric_constant": 3.14, "static_dielectric_constant": 10.5, "mean_born_charges_e": {"Al": 2.86, "O": -1.93, "Ti": 4.14}}, "run_times": ["r²SCAN+rVV10 relaxation, perturbation theory with a field and Allen–Feldman sums in our DFT code, 6 runs (97 to 100 atoms): 324 to 411 s each on 16 vCPUs (AMD EPYC)."]}